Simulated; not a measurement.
{"property": "adsorption energy", "adsorbate": "HCl", "adsorbate_name": "hydrogen chloride", "adsorbate_formula": "HCl", "surface": "bare Cu(110)", "series": ["Adsorption of the hydrides of Si, P, S and Cl on bare Cu(110), changing the element", "Adsorption of the hydrogen halides on bare Cu(110), changing the halogen", "Adsorption of HCl on bare Cu, changing the face"], "definition": "The energy of the slab with one adsorbate, less those of the relaxed clean slab and the free adsorbate, so that a negative one means binding. It has no zero-point, thermal or spin–orbit term.", "method": "Plane-wave PAW DFT, with a dipole correction and Gaussian smearing of 0.2 eV, extrapolated to none. r²SCAN+rVV10 relaxed the slabs at a cutoff of 570 eV with a shifted 2×2 mesh, and their energies are single points with a shifted 4×4 mesh. rev-vdW-DF2, vdW-DF2 and RPBE each relaxed the lowest structure and its references again, with no search of its own (so a looser form may be lower in it) and with the slab scaled to its own lattice, at 510 eV (570 for vdW-DF2). The free adsorbate is in a box, at Γ with 0.01 eV of smearing. The DFT code's cutoffs are the middle of a smooth edge, and its single points have its search for lower electronic states. The slab's runs have no spin.", "slab": "The slab was cut from the bulk crystal, with 6 atomic layers. The lowest 2 are held at the bulk's places. Its cell has 72 Cu, and one adsorbate on one side, which is 0.93 per nm².", "search": "The learned potential PET-MAD with D3 and another learned potential proposed poses from 208 starts and 24 further moves. DFT took a few steps in 13 trials, and went on to relax 8. The search was for the whole molecule, and didn't look for its reactions, whose products may lie much lower. Starts were put in contact, so a barrier may lie between the gas and a structure here.", "known_errors": "Against 16 measured energies of NH₃ and small organic molecules on Cu, Ag, Au and Pt, r²SCAN+rVV10 failed our check. It missed them by 0.22 eV on average (31% of their mean), always binding too strongly, and changes between like cases by 0.22 eV (42%). The other methods' errors in the energies were 11% in rev-vdW-DF2, 34% in vdW-DF2 and 55% in RPBE (4 cases). None of those adsorbates had Cl. Against the RPA on its own structures, on Cu, Ru, Mo and TiN, r²SCAN+rVV10 bound molecules more strongly by 0.42 eV on average (44%, in 38 cases), and atoms and radicals by 0.45 eV (12%, in 17). rev-vdW-DF2 did so by 21% and 13%. In 70 random cases, two searches that were at least as thorough as this one differed by over 0.05 eV in five (by up to 1.2 eV, or about 50%), and in a sixth only one of them found a minimum with the molecule whole. So a lower structure is missed in a few per cent or more. In 25 cases, 1.3 to 2 times the area moved the energy by 0.02 eV on average (1%), and 0.19 at most. On ten metallic faces two more held layers moved CO's and O's energies by 0.06 eV on average (2%), and by 0.13 at most.", "adsorption_energy_eV": {"r²SCAN+rVV10": -0.42, "rev-vdW-DF2": -0.31, "vdW-DF2": -0.2, "RPBE": -0.04}, "agreement": "The 4 functionals agree on the sign. They span 0.38 eV, or 90% of r²SCAN+rVV10's value.", "lower_product_from_another_start": {"about": "So in r²SCAN+rVV10 the whole adsorbate is at best metastable. The barrier to this wasn't calculated and may be high, and other products may lie lower.", "binding": "It is split into Cl (bonded to the surface's Cu) and H (bonded to the surface's Cu). Within the adsorbate 1 Cl–H bond opened.", "energy_from_the_same_zero_eV": {"r²SCAN+rVV10": -1.94, "rev-vdW-DF2": -1.55, "vdW-DF2": -1.26, "RPBE": -1.12}}, "in_r²SCAN+rVV10": {"geometry": {"about": "A bond here is a distance within 0.4 Å of the sum of two covalent radii, or 0.3 Å with H.", "binding": "Its Cl is bonded to 1 Cu of the surface.", "bonds_to_the_surface": {"adsorbate Cl to surface Cu": {"ang": [2.48], "bond_index_ICOBI": [0.12]}}, "height_of_its_lowest_Cl_over_the_outermost_Cu_ang": 2.26, "its_most_changed_bonds_free_and_adsorbed_ang": {"Cl–H": [[1.278, 1.357]]}, "largest_move_in_the_slab_but_for_H_ang": {"Cu": 0.06}, "shortest_distance_to_its_periodic_images_ang": 9.65}, "parts_of_the_energy_eV": {"straining_the_slab": 0.02, "straining_the_adsorbate": 0.09, "joining_the_two_in_those_shapes": -0.53}, "rVV10's_term_within_the_whole_eV": -0.16, "bader_charges_e": {"net_on_the_adsorbate's_atoms": -0.09, "at_its_closest_bonds_before_and_after": {"adsorbate Cl": [-0.29, -0.37], "surface Cu": [-0.01, 0.13]}}, "dipole_of_the_free_adsorbate_debye": 1.12, "work_function_clean_and_covered_eV": [4.53, 4.49], "d_band_centre_of_the_clean_site_from_the_fermi_level_eV": {"Cu": -2.43}, "vibrations": {"about": "Harmonic and unscaled. The slab is fixed but for atoms bonded to the adsorbate (unless 6.5 or more times as heavy as their partner), so some modes are partly the slab's. The zero-point change is with all of it fixed. The adsorbed list has only modes with over 12% of their kinetic energy on the adsorbate. Modes against the surface are rough, and those under 100 cm⁻¹ aren't listed.", "free_per_cm": [2974], "adsorbed_per_cm": [1826, 448, 271], "change_of_zero_point_energy_on_adsorption_eV": -0.02}, "structure": {"about": "In Å, from the slab's nearest atom, with z along the outward normal.", "cell_ang": [[10.07, 0.0, 0.0], [0.0, 10.681, 0.0], [0.0, 0.0, 23.0]], "adsorbate": ["Cl -0.47 -2.57 2.26", "H -0.69 -1.50 1.46"], "nearest_atoms_of_the_slab": ["Cu 0.00 0.00 0.00", "Cu 0.01 -3.60 0.06", "Cu -1.25 -1.79 -1.15", "Cu -2.49 -0.02 0.01", "Cu -2.53 -3.58 -0.01", "Cu 1.27 -1.79 -1.14", "Cu 2.52 -0.01 0.00", "Cu 2.54 -3.58 -0.01", "Cu -3.77 -1.79 -1.13", "Cu -1.25 1.78 -1.13"]}}, "as_the_other_functionals_relaxed_it": {"rev-vdW-DF2": {"lattice_longer_by_percent": 1.3, "bond_from_its_Cl_to_Cu_ang": 2.53}, "vdW-DF2": {"lattice_longer_by_percent": 5.4, "binding": "No atom of it is within bonding distance of the surface, and it has no ordinary hydrogen bond.", "distance_from_its_Cl_to_Cu_ang": 3.09}, "RPBE": {"lattice_longer_by_percent": 3.2, "binding": "No atom of it is within bonding distance of the surface, and it has no ordinary hydrogen bond.", "distance_from_its_H_to_Cu_ang": 3.23}}, "orbital_levels_from_the_vacuum_eV": {"about": "An empty level within 1.2 eV of the vacuum is left out.", "r²SCAN+rVV10": {"free_adsorbate": {"highest_filled": -8.34}}}, "runs_below": "They are those on the slab with its adsorbate, and any that ran out of memory. The references' had like inputs, and are left out with their warnings. The first steps were stopped after six on purpose, which the DFT code can call a failure.", "run_times": ["relaxations with a learned potential, and not DFT (74 atoms): 18 s on one shared H100.", "search for poses with the learned potential PET-MAD-S 1.6.0 and D3 (74 atoms): 447 s on 16 vCPUs (Intel Xeon).", "r²SCAN+rVV10 first steps from several poses in the DFT code, 4 runs (74 atoms): 299 to 813 s each on 8 vCPUs (AMD EPYC).", "r²SCAN+rVV10 relaxation, 7 runs (74 atoms): 115 to 355 s each on 8 vCPUs (AMD EPYC, Intel Xeon).", "r²SCAN+rVV10 forces at displaced structures, for vibrations, in the DFT code (74 atoms): 929 s on 8 vCPUs (AMD EPYC).", "r²SCAN+rVV10 single point, 2 runs (74 atoms): 164 to 432 s each on 16 vCPUs (AMD EPYC).", "rev-vdW-DF2 relaxation, 2 runs (74 atoms): 182 to 313 s each on 8 vCPUs (AMD EPYC, Intel Xeon).", "rev-vdW-DF2 single point, 2 runs (74 atoms): 60 to 63 s each on 16 vCPUs (AMD EPYC).", "vdW-DF2 relaxation, 2 runs (74 atoms): 293 to 298 s each on 8 vCPUs (AMD EPYC, Intel Xeon).", "vdW-DF2 single point, 2 runs (74 atoms): 121 to 140 s each on 16 vCPUs (AMD EPYC, Intel Xeon).", "RPBE relaxation, 2 runs (74 atoms): 172 to 268 s each on 8 vCPUs (AMD EPYC, Intel Xeon).", "RPBE single point, 2 runs (74 atoms): 165 to 306 s each on 16 vCPUs (Intel Xeon)."]}